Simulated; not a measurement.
{"formula": "Ti6PtZn5", "space_group": "Cmmm", "property": "electric field gradients and quadrupole couplings", "method": {"name": "r²SCAN", "program": "dft", "known_error": "These runs use the DFT code's usual PAW data, as the ground state did."}, "notes": ["The gradients are for atoms at rest. Vzz is the tensor's principal value of largest size. A coupling is the size of eQVzz/h, for the isotope's tabulated quadrupole moment Q (Stone, IAEA, INDC(NDS)-0833, 2021). A site's number counts its element's sites in the structure's order.", "Spin–orbit coupling is left out, which can move the gradients at and beside Pt. In our tests it moved some heavy elements' by next to nothing, and Bi's in Bi₂Se₃ by over half.", "We haven't compared a gradient at Pt with measurement, so the known error doesn't cover it.", "The gradients are those of the magnetic state, whose order, uneven filling of the orbitals or slight distortion can give a site a gradient or an asymmetry that the structure's symmetry forbids. Where it makes a site's atoms differ, the largest is given. An NQR line leaves out the hyperfine field of that order, which would split it.", "The remaining notes are on the crystal's structure and ground state.", "r²SCAN can give a metal moments that are too large, or that the real one lacks, and can choose the wrong order."], "caution": "Some of these results are doubtful; see the notes after them.", "values": {"sites": {"Ti1": {"Vzz_1e21_V_per_m2": -1.83, "asymmetry": 0.93, "isotope": "49Ti", "quadrupole_coupling_size_MHz": 10.9, "highest_NQR_line_MHz": 2.12}, "Ti2": {"Vzz_1e21_V_per_m2": 2.14, "asymmetry": 0.51, "isotope": "49Ti", "quadrupole_coupling_size_MHz": 12.8, "highest_NQR_line_MHz": 2.67}, "Pt": {"Vzz_1e21_V_per_m2": -14.2, "asymmetry": 0.76, "Vzz_axis": "along c"}, "Zn1": {"Vzz_1e21_V_per_m2": -4.72, "asymmetry": 0.27, "isotope": "67Zn", "quadrupole_coupling_size_MHz": 13.9, "highest_NQR_line_MHz": 4.12}, "Zn2": {"Vzz_1e21_V_per_m2": -4.19, "asymmetry": 0.06, "isotope": "67Zn", "quadrupole_coupling_size_MHz": 12.4, "highest_NQR_line_MHz": 3.71}, "Zn3": {"Vzz_1e21_V_per_m2": -4.28, "asymmetry": 0.06, "isotope": "67Zn", "quadrupole_coupling_size_MHz": 12.6, "highest_NQR_line_MHz": 3.79}}}, "structure": {"cell": {"a": 3.963, "b": 12.016, "c": 7.753}, "sites": [["Ti", "4k", 0, 0, 0.2462], ["Ti", "8n", 0, 0.3331, 0.2498], ["Pt", "2b", 0.5, 0, 0], ["Zn", "2c", 0.5, 0, 0.5], ["Zn", "4i", 0, 0.1639, 0], ["Zn", "4j", 0, 0.1656, 0.5]], "relaxed_in": "r²SCAN", "starting_structure": "a calculated one from the Alexandria database"}, "ground_state": {"method": "r²SCAN", "program": "dft", "energy_above_hull_meV_per_atom": 35, "magnetic_order": "antiferromagnetic"}, "notes_on_the_results": {"notes": ["By Löwdin's projections in the DFT code, Pt's d orbitals hold 8.98 electrons, and dxy + dx²−y² − (dxz + dyz)/2 − dz² is +0.06, with z along the axis of Vzz. These counts move charge from anions to cations, so they compare only between sites with like neighbours, and to about 0.03 electron. A positive imbalance makes Vzz more positive, but uneven p orbitals, which aren't counted, often outweigh it.", "The gradient at Pt is what is left of large parts that cancel.", "At Ti1, Ti2, Zn1, Zn2 and Zn3, a coarser mesh of k-points may change the gradient by up to a quarter, or by 0.04 × 10²¹ V/m² where it is small.", "Where the asymmetry is near 1, Vzz's sign and axis say little."]}, "run_times": {"this_property": ["r²SCAN single point with electric field gradients (12 atoms, 1,120 k-points, spin-polarised): 1.8 min on 16 vCPUs (Intel Xeon).", "r²SCAN single point with electric field gradients on a coarser k-mesh as a check (12 atoms, 540 k-points, spin-polarised): 3.4 min on 4 vCPUs (Intel Xeon).", "r²SCAN single point (12 atoms, 540 k-points, spin-polarised): 79 s on 16 vCPUs (AMD EPYC).", "Together these used 63 vCPU-minutes."]}}